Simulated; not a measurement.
{"material": "amorphous Si₄₅Te₅₅", "nominal_atomic_percent": {"Si": 45.0, "Te": 55.0}, "how_its_cells_were_made": "A learned potential (a NEP) cooled 6 melts of about 100 atoms (starting temperature 1200 K) at 0.7 K/ps, under 0.3 GPa, and another, PET-MAD, annealed them. VASP, in r²SCAN+rVV10 without spin, then relaxed each glass's atoms and volume at 0 K. The melts were cooled under a load, which was chosen to bring six trial glasses near their measured densities. So fast a quench leaves more disorder than a real glass has, and the composition may really crystallise or unmix.", "cell": "Number 3 of 6. One cell's values scatter about the glass's.", "atoms_in_the_cell": {"Si": 45, "Te": 55}, "structure": {"method": "A learned potential's quench, last relaxed in r²SCAN+rVV10 by our DFT code.", "cubic_cell_side_angstrom": 14.925, "positions_angstrom": {"Si": [[9.79, 7.73, 11.7], [8.23, 10.32, 9.29], [9.38, 14.58, 3.84], [10.38, 8.71, 1.04], [0.76, 5.32, 4.15], [6.27, 9.65, 10.44], [0.39, 2.92, 7.28], [4.6, 13.05, 9.0], [10.21, 7.21, 14.06], [8.32, 0.64, 1.97], [1.91, 3.96, 8.8], [10.2, 9.71, 10.45], [2.48, 1.49, 13.95], [13.06, 14.39, 7.06], [10.56, 8.99, 6.84], [11.87, 0.71, 5.45], [1.45, 3.16, 10.94], [4.59, 1.82, 9.94], [3.69, 0.21, 8.52], [8.11, 11.74, 1.98], [14.8, 1.5, 10.5], [12.83, 12.38, 10.36], [13.28, 12.03, 6.64], [4.38, 6.14, 4.11], [11.8, 9.15, 8.81], [7.26, 4.2, 3.06], [5.41, 11.28, 11.94], [0.24, 0.55, 6.79], [2.44, 13.7, 1.66], [5.12, 3.6, 14.81], [6.31, 5.19, 1.14], [1.23, 7.6, 4.45], [3.55, 13.57, 5.43], [14.27, 4.45, 5.83], [3.43, 2.44, 11.95], [9.93, 3.99, 0.64], [13.15, 6.37, 6.81], [13.49, 0.43, 12.2], [14.39, 7.49, 1.21], [1.29, 14.1, 5.15], [0.01, 7.45, 9.97], [12.77, 7.05, 9.12], [13.42, 10.83, 8.71], [6.79, 13.62, 9.7], [0.69, 6.78, 12.12]], "Te": [[3.31, 12.33, 11.02], [8.03, 12.53, 4.36], [8.55, 12.62, 8.23], [4.75, 4.63, 12.44], [8.19, 5.47, 14.28], [1.52, 6.37, 8.23], [1.18, 14.58, 9.0], [8.08, 8.77, 7.3], [1.09, 0.47, 2.98], [11.89, 14.5, 9.3], [1.94, 10.47, 13.91], [9.4, 1.04, 5.94], [4.26, 11.63, 6.94], [6.34, 2.01, 13.38], [8.75, 8.15, 2.91], [14.61, 13.02, 12.01], [0.23, 11.8, 4.98], [14.53, 5.03, 1.9], [14.91, 4.42, 12.56], [6.27, 1.87, 2.83], [7.22, 13.02, 12.1], [7.24, 7.65, 11.79], [0.62, 12.26, 0.74], [14.27, 8.48, 5.85], [1.42, 8.75, 2.23], [0.68, 9.89, 9.61], [10.11, 11.19, 0.56], [13.39, 2.96, 8.91], [11.0, 5.81, 10.46], [3.11, 7.18, 12.56], [6.65, 9.67, 1.98], [4.4, 0.92, 6.21], [4.49, 6.82, 1.63], [7.05, 1.24, 9.69], [6.59, 5.5, 5.11], [13.0, 2.76, 4.38], [14.89, 1.27, 14.23], [4.44, 3.95, 8.59], [9.76, 4.22, 3.13], [11.18, 11.1, 5.52], [11.83, 14.23, 3.34], [2.94, 4.11, 4.53], [11.14, 11.45, 11.98], [2.8, 3.33, 0.73], [4.67, 10.47, 14.25], [14.02, 8.12, 13.67], [4.13, 12.56, 3.19], [9.83, 1.55, 0.1], [12.52, 8.67, 2.39], [7.32, 13.71, 0.61], [10.86, 6.67, 5.78], [11.81, 5.22, 14.44], [4.63, 8.71, 8.94], [3.52, 8.11, 5.4], [3.91, 14.5, 14.71]]}}, "density": {"method": "The volume that VASP's r²SCAN+rVV10 gave after the learned potential's quench.", "known_error": "It was about 4% under the measured density in 32 chalcogenide glasses and films.", "g_per_cm3": 4.14}, "thermal_conductivity": {"method": "Calculated by the harmonic theory of Allen and Feldman, in r²SCAN+rVV10 without spin, by our plane-wave PAW DFT code. That relaxed the cell's atoms again at its volume, to 0.003 eV/Å, and found its force constants by perturbation theory, at 300 eV and Γ. They were interpolated to 4×4×4 wavevectors, with the long-ranged forces of the Born charges. A mode's diffusivity sums its couplings to the others by the heat flux, and we gave that sum's delta function a Gaussian's standard deviation of 0.41 meV, which is four spacings of the lower half of the modes. The modes have Bose–Einstein statistics, and the structure is frozen at every temperature. Anharmonicity, the long free paths of sound waves, any electrons' heat and a film's interfaces are left out.", "known_error": "It usually reads low, and it failed its check on changes. For about 35 chalcogenide glasses and films at room temperature, it gave a median of about 0.75 of the measured value, and 0.6 to 1.15 for eight in ten. Most bulk selenides read about 0.7, as did Ge₂Sb₂Te₅, the best-measured film, while one laboratory's films and two Te-rich glasses mostly read high. It followed the changes among bulk Ge–Ga–Se glasses, but among like tellurides it did worse than assuming none. Other temperatures are unchecked, and many such glasses soften or crystallise below 600 K.", "at_300_k_w_per_m_k": 0.132, "along_x_y_and_z_at_300_k_w_per_m_k": [0.13, 0.135, 0.132], "by_temperature_w_per_m_k": {"100 K": 0.115, "150 K": 0.123, "200 K": 0.128, "250 K": 0.131, "300 K": 0.132, "400 K": 0.134, "500 K": 0.135, "600 K": 0.135}}, "dielectric_response": {"method": "Perturbation theory in r²SCAN+rVV10 by our DFT code, on one shifted k-point, with the ions' part from the harmonic modes at Γ. One soft mode can dominate that part in a cell.", "known_error": "These weren't checked against measurements, and defect levels in a quenched cell's gap can inflate them. In 99 chalcogenide cells the electronic constant was a median 6% above that of a method in VASP, and the static one 9%. In this cell, the program warned that the k-points may be too few for this response.", "electronic_dielectric_constant": 9.33, "static_dielectric_constant": 11.8, "mean_born_charges_e": {"Si": 1.19, "Te": -0.97}}, "run_times": ["r²SCAN+rVV10 relaxation, perturbation theory with a field and Allen–Feldman sums in our DFT code (100 atoms): 855 s on 16 vCPUs (AMD EPYC)."]}